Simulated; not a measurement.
{"formula": "V2O3F", "space_group": "Amm2", "property": "refractive index and optical absorption", "method": {"name": "r²SCAN+U by independent particles, moved to HSE06's gap, without excitons, local fields, phonons or spin–orbit coupling", "program": "dft", "known_error": "We have no test on magnets, and in our tests on 54 other crystals with direct gaps over 1.2 eV, it missed the refractive index measured below the gap by 3% on average."}, "notes": ["HSE06 can hold up moments and open a false gap in a compound that is really a metal, as many with one d electron or a mixed valence are.", "The onsets share the error of HSE06's gap. In our tests on seven magnetic oxides of Ti or V, HSE06's gap was 0.9 to 2.2 eV wider than the measured one.", "Coordinates of k are in the reciprocal axes of the conventional cell.", "The remaining notes are on the crystal's structure and ground state.", "In our tests on oxides, the gap in r²SCAN with a U missed measured ones by 0.5 eV on average, and was about as often too wide as too narrow.", "r²SCAN+U can choose the wrong magnetic order, or give one to a crystal that really has none."], "caution": "Some of these results are doubtful; see the notes after them.", "values": {"refractive_index_at_long_wavelengths": 2.47, "electronic_permittivity": 6.08, "refractive_index_at_589_nm": 3.02, "refractive_index_at_589_nm_by_polarisation": {"along a": 2.94, "along b": 3.23, "along c": 2.89}, "birefringence_at_long_wavelengths": 0.192, "birefringence_at_589_nm": 0.339, "abbe_number": null, "onset_of_direct_absorption_at_1_per_μm_eV": 2.2, "onset_above_band_gap_eV": 0.08, "onset_of_direct_absorption_at_10_per_μm_eV": 2.27, "direct_absorption_at_589_nm_per_μm": 0, "efficiency_of_an_ideal_solar_cell_0.5_μm_thick_by_direct_absorption_percent": 17.8}, "structure": {"cell": {"a": 8.885, "b": 6.28, "c": 6.844}, "sites": [["V", "2a", 0, 0, 0], ["V", "2b", 0.5, 0, 0.4529], ["V", "4c", 0.1671, 0, 0.4469], ["V", "4c", 0.3329, 0, 0.898], ["O", "2a", 0, 0, 0.2524], ["O", "4c", 0.334, 0, 0.6435], ["O", "4e", 0.5, 0.1937, 0.9438], ["O", "8f", 0.1663, 0.1934, 0.9483], ["F", "2a", 0, 0, 0.6419], ["F", "4c", 0.3325, 0, 0.2513]], "relaxed_in": "r²SCAN+U (U = 1 eV on V)", "starting_structure": "a calculated one from the Materials Project"}, "ground_state": {"method": "r²SCAN+U", "program": "dft", "energy_above_hull_meV_per_atom": 2, "magnetic_order": "ferromagnetic"}, "notes_on_the_results": {"notes": ["Every transition is moved up by 1.34 eV, which makes the least direct gap 2.17 eV, as in HSE06. The band gap in HSE06 is 2.12 eV, and without phonons nothing is absorbed between the two.", "The transition across r²SCAN+U's least direct gap, at a point near k = (0.3, 0, 1), is forbidden or nearly so: its Kane energy 2|p|²/m is under 0.01 eV. No transition at that point up to 3.0 eV higher has a mean Kane energy of 1 eV. But absorption is strong just above that gap, so the transition across the least direct gap doesn't describe the edge.", "The polarisations' onsets lie close together: their spread, from where one reaches 1 per μm to where all do, is 0.01 eV.", "Up to 9 eV, the mean ε₂, smoothed by 0.1 eV, has peaks of 7.4 at 2.6 eV, 3.4 at 4.6 eV, 5.2 at 5.7 eV and 4.7 at 6.5 eV.", "The mean index rises by 0.4540 from 656 to 486 nm, for an Abbe number of 4.5, which doesn't count, since the crystal absorbs at or near those wavelengths.", "Sunlight (AM1.5G) offers 12.0 mA/cm² above the band gap of 2.12 eV, of which a film 500 nm thick on a mirror, with no reflection at its front, absorbs 10.6. With only the radiative loss of a perfect absorber with that gap, a film's efficiency would be 17.8%. That is as uncertain as the absorption near the edge.", "The shift exceeds the gap that it corrects, so the strength of the absorption near the edge is uncertain. Where that absorption is strong, the index is uncertain too, even at long wavelengths. In a magnet one shift for all transitions is crude, and those within an ion's own shell, which colour many such crystals, are missing."]}, "run_times": {"this_property": ["HSE06 single point with band energies (18 atoms, 63 k-points, bands at 9 k-points, spin-polarised): 3.0 min on 16 vCPUs (Intel Xeon).", "r²SCAN+U single point with independent-particle optics (18 atoms, 192 k-points, 48-point k-mesh for the optics, 157 bands, k·p interpolation between the k-points, spin-polarised): 36 s on 16 vCPUs (AMD EPYC).", "r²SCAN+U single point with independent-particle optics (18 atoms, 192 k-points, 1 k-point for the optics, 53 empty bands, spin-polarised): 39 s on 16 vCPUs (AMD EPYC).", "Together these used 69 vCPU-minutes."]}}